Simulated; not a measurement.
{"subject": "A step of wet etching: the Ge–Ge bond of GeH₂(GeH₃)–GeH₃, attacked in water by H₂O₂, as an oxidant, with 3 further water molecules", "context": "The cluster is a free molecule that stands for one site of germanium, with no lattice to hold it. The etchant is met in peroxide baths. Clusters and etchants are crossed systematically, so this needn't be a workable etch, and one step's rate isn't a film's etch rate.", "cluster_smiles": "[GeH3][GeH2:1][GeH3:2]", "etchant_smiles": "[OH:3][OH:4]", "numbered_atoms": "1 is the centre, 2 leaves it, and 3 or an atom like it attacks, and parts from 4. Protons on N, O, S and halogens are free to move, so the names are of the starting forms.", "total_charge": 0, "method": {"search": "A learned potential (OrbMol-v2), with a correction for the solvent that we fitted to DFT, searched at random for the complexes, intermediates and saddles, with protons passing directly or by way of the other molecules. It kept only paths on which the named etchant breaks the named bond, though a water may bind the centre too, and which leave the cluster's other bonds whole. So an attack by another of the molecules, on another bond or on a capping group may be faster. Most of that search ran on a quicker network that we taught to copy the potential, which then refined the lowest. A further search sought only a 1,2-shift, in which the oxidant's O binds one end of the bond, and the other end moves on to it as the oxidant splits. All structures are closed shells, so no path by way of radicals, or of the solid's own electrons and holes, was searched.", "structures_and_vibrations": "B3LYP-D4 in PySCF, in a C-PCM continuum of water with SMD's radii (but at least 2 Å for metals), then converged the lowest candidates, followed each saddle downhill to both its ends by relaxations in short steps, and gave the vibrations, by differences of its forces. Its basis is def2-SVP on H to F, and def2-TZVP on heavier atoms without the main groups' f functions, with diffuse functions on N, chalcogens and halogens. Every structure, vibration and energy here is from DFT or beyond. ", "energies": "Final energies are single points by PySCF, in the def2-TZVPD basis with density fitting, in SMD's continuum of water at 25 °C, with SMD18's radii for Br and I and at least 2 Å for each metal. Elements past Kr have def2's scalar-relativistic core potentials, and there is no other relativity, no spin–orbit coupling and no counterpoise correction. The second continuum is C-PCM, with 1.2 times the van der Waals radii (1.32 Å for H, and at least 2.4 Å for metals) and no surface tensions. The values in a vacuum are on the same structures. There most ions with two or more negative charges don't bind their last electrons, which only the basis holds in. CCSD(T) is a composite estimate of its basis limit in a vacuum, with ωB97M-V's solvation energy added: Hartree–Fock in quadruple zeta, MP2's correlation extrapolated from triple and quadruple zeta (both by PySCF), and Psi4's DLPNO-CCSD(T) less its local MP2 in triple zeta, with its normal cut-offs, but for a tight one on pairs and looser ones on triples. The bases are jun-cc-pV(n+d)Z for H, B to F and Al to Cl, cc-pwCVnZ for the d block, and aug-cc-pwCVnZ less its highest diffuse shell for the heavier p block, with core potentials from Cu on. The d block's outer cores and the heavier p block's d shells are correlated, and other cores are frozen. On 14 small reactions of ours, the local approximation was 0.014 eV (0.6% of their mean size) from canonical CCSD(T) on average, and at most 0.04 eV (3%), and bound every complex a little too weakly.", "charges_and_bond_orders": "Charges, Wiberg's bond orders (both in intrinsic atomic orbitals) and frontier levels are ωB97M-V's in SMD. Atoms are numbered by their lines in that point's own structure, and angles are in degrees.", "free_energies": "A free energy adds to each method's energy the zero-point and thermal terms of a rigid rotor and harmonic oscillator, with Grimme's free-rotor entropy for soft modes, at 1 mol/L. Each state is the lowest arrangement that was found for it, with no symmetry number or entropy of conformers, so values are for one bond. Changes of conformer and of hydrogen bonds, the moves of protons away from an intermediate's centre or within the reactants' and products' complexes, and a metal's uptake of water are all taken to be fast.", "barriers_and_rates": "The barrier is the largest rise in free energy along the path, from the separate reactants, their complex, or any intermediate that is reached before that rise's top. B3LYP-D4, with estimated thermal terms, judges which minima off the path are so reached. But where such a minimum seemed deep enough to raise the barrier, and its way in lay within about 30 kJ/mol of that top, ωB97M-V at 25 °C settles it for all methods. Every method's barrier is along the path that is lowest by ωB97M-V, which needn't be its own lowest. Rates are Eyring's, with no tunnelling or recrossing. The continuum is that of pure water at 25 °C at every temperature, which is a rough stand-in for a hot or concentrated bath, and its own entropy is counted in the energy. Bringing molecules together costs a gas's entropy here, so a barrier from the separate reactants probably grows too fast with temperature, by roughly 15 kJ/mol in 100 K, and these rates give no reliable activation energy."}, "known_errors": "These calculations missed their check against measurements, in every method. On 31 measured rates of molecules in water, ωB97M-V's barriers are 13 kJ/mol (17%) off on average, which is over a hundredfold in rate. It orders 49 of 53 clearly different pairs of molecules' rates rightly, but its differences are about as far off as the measured ones are large. Against 19 etch rates of Si, Ge and their compounds, each taken as one site's barrier, it's 27 kJ/mol (30%) off, and orders only 16 of 21 clear pairs rightly, so it doesn't predict selectivities. Its 22 activation energies are 30 kJ/mol (51%) too low on average. No molecule tested an oxidation, fluoride's attack on Si, or any bond of Si or Ge but Si–O, and nothing tested HfO₂, ZrO₂, a low-k film or any III–V compound but AlN. For bonds of Ge, ωB97M-V rightly makes SiGe slower than Si in TMAH, but with a barrier 40 kJ/mol (46%) too high. That of Ge in H₂O₂ is 57 (83%) too high, which wrongly makes it slower than Si there, though it really etches far faster. In our oxidations by peroxides, ωB97M-V is on average 14 kJ/mol (about 12% of the barrier) above CCSD(T) at 100 highest saddles whose O–O is over 1.7 Å, by up to 49, but on average level with it at 292 shorter ones. So a barrier with a long O–O is probably too high, and its choice between two mechanisms with unlike O–O lengths is unreliable. The products' complex is the lowest oxidised form that was found, which may lie further steps beyond the last saddle. In our own tests, three new searches in place of the one, with an earlier and less thorough way of following them up, moved 102 barriers by 4 kJ/mol (6%) on average, 13 of them by over 10, and by at most 26. Converging and vibrating the structures again in a triple-zeta basis on every atom moved 21 smaller cases' barriers by 1.2 kJ/mol (1.4%) on average, and by at most 4. The forces leave out the grid's response. Adding it, on a finer grid, moved 34 structures' free energies by 0.3 kJ/mol on average (0.4% of a typical barrier), and by at most 3.", "separate_reactants": {"about": "The zero of every level is the cluster alone at 1 mol/L, and the etchant together with its waters at 1 mol/L, each in the continuum.", "cluster": {"centre": "Ge2", "centre's_charge": 0.15, "centre's_neighbours": [{"atoms": "Ge2–Ge3", "group": "GeH₃, which leaves", "length_ang": 2.437, "bond_order": 0.99, "charge": 0.28}, {"atoms": "Ge2–Ge1", "group": "GeH₃", "length_ang": 2.437, "bond_order": 0.99, "charge": 0.28, "angle_from_the_leaving_atom": 111}, {"atoms": "Ge2–H7", "group": "H", "length_ang": 1.546, "bond_order": 0.97, "charge": -0.08, "angle_from_the_leaving_atom": 110}, {"atoms": "Ge2–H8", "group": "H", "length_ang": 1.546, "bond_order": 0.97, "charge": -0.08, "angle_from_the_leaving_atom": 110}], "highest_filled_eV": -9.348, "lowest_empty_eV": 1.337}, "etchant_with_its_waters": {"molecules": "H₂O₂ + 3 H₂O", "highest_filled_eV": -10.452}}, "mechanism": "oxidation in one step", "lowest_path_found": [{"point": "the reactants' complex", "molecules": "Ge₃H₈ + H₂O₂ + 3 H₂O", "free_energy_at_25_C_kJ_per_mol": {"ωB97M-V": 27.9, "PBE0-D3(BJ)": 27.0, "r²SCAN-D4": 28.3, "LC-ωPBE-D3(BJ)": 26.4, "CCSD(T)": 31.6, "ωB97M-V in C-PCM": 47.3}, "energy_without_thermal_terms_by_ωB97M-V_kJ_per_mol": -26.3, "centre": "Ge2", "centre's_charge": 0.14, "centre's_neighbours": [{"atoms": "Ge2–Ge3", "group": "GeH₃, which leaves", "length_ang": 2.436, "bond_order": 1.0, "charge": 0.27}, {"atoms": "Ge2–Ge1", "group": "GeH₃", "length_ang": 2.437, "bond_order": 0.99, "charge": 0.27, "angle_from_the_leaving_atom": 111}, {"atoms": "Ge2–H12", "group": "H", "length_ang": 1.543, "bond_order": 0.96, "charge": -0.08, "angle_from_the_leaving_atom": 110}, {"atoms": "Ge2–H13", "group": "H", "length_ang": 1.546, "bond_order": 0.97, "charge": -0.07, "angle_from_the_leaving_atom": 110}]}, {"point": "saddle 1", "what": "Between the two ends of its descents, Ge2–O5 forms, Ge3–O5 forms, Ge2–Ge3 breaks and O4–O5 breaks.", "unstable_mode_per_cm": "500i", "that_mode_mostly_changes": ["O4–O5", "Ge2–O5", "Ge3–O5"], "free_energy_at_25_C_kJ_per_mol": {"ωB97M-V": 177.0, "PBE0-D3(BJ)": 167.7, "r²SCAN-D4": 140.0, "LC-ωPBE-D3(BJ)": 201.9, "CCSD(T)": 188.0, "ωB97M-V in C-PCM": 180.3}, "energy_without_thermal_terms_by_ωB97M-V_kJ_per_mol": 123.5, "centre": "Ge2", "centre's_charge": 0.15, "centre's_neighbours": [{"atoms": "Ge2–Ge3", "group": "GeH₃(O), which leaves", "length_ang": 2.535, "bond_order": 0.79, "charge": 0.41}, {"atoms": "Ge2–Ge1", "group": "GeH₃", "length_ang": 2.431, "bond_order": 0.98, "charge": 0.28, "angle_from_the_leaving_atom": 131}, {"atoms": "Ge2–O5", "group": "O(Ge)(O)", "length_ang": 2.591, "bond_order": 0.17, "charge": -0.53, "hydrogen_bonds_accepted": 1, "angle_from_the_leaving_atom": 50}, {"atoms": "Ge2–H12", "group": "H", "length_ang": 1.553, "bond_order": 0.95, "charge": -0.09, "angle_from_the_leaving_atom": 101}, {"atoms": "Ge2–H13", "group": "H", "length_ang": 1.554, "bond_order": 0.95, "charge": -0.09, "angle_from_the_leaving_atom": 99}], "other_changing_bonds": [{"atoms": "Ge3–O5", "length_ang": 2.187, "bond_order": 0.28}, {"atoms": "O4–O5", "length_ang": 1.665, "bond_order": 0.73}]}, {"point": "the products' complex", "molecules": "Ge₃H₈O + 4 H₂O", "free_energy_at_25_C_kJ_per_mol": {"ωB97M-V": -324.9, "PBE0-D3(BJ)": -311.2, "r²SCAN-D4": -318.5, "LC-ωPBE-D3(BJ)": -324.6, "CCSD(T)": -328.4, "ωB97M-V in C-PCM": -307.0}, "energy_without_thermal_terms_by_ωB97M-V_kJ_per_mol": -377.5, "centre": "Ge2", "centre's_charge": 0.67, "centre's_neighbours": [{"atoms": "Ge2–Ge3", "group": "GeH₃(O), which leaves", "length_ang": 3.244, "bond_order": 0, "charge": 0.81}, {"atoms": "Ge2–Ge1", "group": "GeH₃", "length_ang": 2.439, "bond_order": 0.97, "charge": 0.26}, {"atoms": "Ge2–O5", "group": "O(Ge)", "length_ang": 1.843, "bond_order": 0.7, "charge": -0.89, "hydrogen_bonds_accepted": 2}, {"atoms": "Ge2–H12", "group": "H", "length_ang": 1.543, "bond_order": 0.94, "charge": -0.09}, {"atoms": "Ge2–H13", "group": "H", "length_ang": 1.538, "bond_order": 0.95, "charge": -0.08}]}], "barrier": {"at_25_C_kJ_per_mol": {"ωB97M-V": 177.0, "PBE0-D3(BJ)": 167.7, "r²SCAN-D4": 140.0, "LC-ωPBE-D3(BJ)": 201.9, "CCSD(T)": 188.0, "ωB97M-V in C-PCM": 180.3}, "range_over_the_methods_kJ_per_mol": 61.9, "that_range_as_percent_of_ωB97M-V's_barrier": 35, "by_ωB97M-V_it_runs": "from the separate reactants to saddle 1", "its_parts_by_ωB97M-V_kJ_per_mol": {"energy_in_a_vacuum": 85.8, "the_continuum": 37.7, "zero_point_energy": 0.7, "thermal_enthalpy": 0.1, "minus_T_times_entropy": 52.7}, "the_same_rise_by_the_structures'_B3LYP-D4_kJ_per_mol": 168.5}, "rates": [{"celsius": 25, "barrier_by_ωB97M-V_kJ_per_mol": 177.0, "log10_of_the_rate_per_second_with_1_mol_per_L_of_etchant": {"ωB97M-V": -18.2, "PBE0-D3(BJ)": -16.6, "r²SCAN-D4": -11.7, "LC-ωPBE-D3(BJ)": -22.6, "CCSD(T)": -20.1, "ωB97M-V in C-PCM": -18.8}, "log10_of_the_dilute_rate_constant_from_the_separate_reactants_by_ωB97M-V_L_per_mol_s": -18.2}, {"celsius": 80, "barrier_by_ωB97M-V_kJ_per_mol": 187.1, "log10_of_the_rate_per_second_with_1_mol_per_L_of_etchant": {"ωB97M-V": -14.8, "PBE0-D3(BJ)": -13.4, "r²SCAN-D4": -9.3, "LC-ωPBE-D3(BJ)": -18.5, "CCSD(T)": -16.4, "ωB97M-V in C-PCM": -15.3}}], "rival_saddles": [{"between_the_same_states_as": "saddle 1", "point": "saddle 2", "what": "Between the two ends of its descents, Ge2–O4 forms, Ge3–O4 forms, Ge2–Ge3 breaks, O4–O5 breaks, H17 moves from O4 to O6, H19 moves from O6 to O8, H22 moves from O7 to O5 and H24 moves from O8 to O7.", "unstable_mode_per_cm": "531i", "that_mode_mostly_changes": ["O4–O5", "Ge2–O4", "Ge3–O4"], "free_energy_at_25_C_kJ_per_mol": {"ωB97M-V": 179.5, "PBE0-D3(BJ)": 151.7, "r²SCAN-D4": 108.3, "LC-ωPBE-D3(BJ)": 209.2, "CCSD(T)": 159.8, "ωB97M-V in C-PCM": 179.6}, "energy_without_thermal_terms_by_ωB97M-V_kJ_per_mol": 132.1, "centre": "Ge2", "centre's_charge": 0.28, "centre's_neighbours": [{"atoms": "Ge2–Ge3", "group": "GeH₃(O), which leaves", "length_ang": 2.622, "bond_order": 0.65, "charge": 0.39}, {"atoms": "Ge2–Ge1", "group": "GeH₃", "length_ang": 2.468, "bond_order": 0.91, "charge": 0.26, "angle_from_the_leaving_atom": 95}, {"atoms": "Ge2–O4", "group": "OH(Ge)(O)", "length_ang": 2.316, "bond_order": 0.27, "charge": -0.45, "hydrogen_bonds_accepted": 0, "angle_from_the_leaving_atom": 57}, {"atoms": "Ge2–H12", "group": "H", "length_ang": 1.538, "bond_order": 0.96, "charge": -0.07, "angle_from_the_leaving_atom": 121}, {"atoms": "Ge2–H13", "group": "H", "length_ang": 1.54, "bond_order": 0.96, "charge": -0.08, "angle_from_the_leaving_atom": 112}], "other_changing_bonds": [{"atoms": "Ge3–O4", "length_ang": 2.355, "bond_order": 0.26}, {"atoms": "O4–O5", "length_ang": 1.801, "bond_order": 0.63}]}], "net_reaction": {"about": "That bond's reaction with the neutral reagent, between separate molecules in the continuum with no explicit water, each at 1 mol/L but for water, which is pure. The path's own products may differ from these, as by taking up water. Against eight measured equilibria, ωB97M-V's net reactions are 28 kJ/mol (109%) too favourable for the four in which HF replaces a borate's OH, and 6 (47%) off on average for the rest.", "smiles": "OO + [GeH3][GeH2][GeH3] >> O + [GeH3][O][GeH2][GeH3]", "free_energy_at_25_C_kJ_per_mol": {"ωB97M-V": -341.5, "PBE0-D3(BJ)": -325.2, "r²SCAN-D4": -334.5, "LC-ωPBE-D3(BJ)": -339.6, "CCSD(T)": -347.4, "ωB97M-V in C-PCM": -335.0}, "energy_without_thermal_terms_by_ωB97M-V_kJ_per_mol": -354.6}, "starts_in_the_search": 14351, "doubts": ["Some of these results are doubtful; see the notes after them."], "series": ["Ge–GeH₃, with H or GeH₃ on the centre, in which what changes is the number of GeH₃ groups on the centre", "Ge(GeH₃)–GeH₃, with H or OH on the centre, in which what changes is the number of OH groups on the centre", "Ge(GeH₃)–GeH₃, with H or F on the centre, in which what changes is the number of F groups on the centre", "MH₂ with two M′H₃ groups, one of which leaves, in which what changes is the elements M and M′", "GeH₂(GeH₃)–GeH₃ with each etchant"], "structures_ang": {"the separate cluster": ["Ge 0.078 -1.775 1.013", "Ge -0.942 0.286 0.205", "Ge 0.616 1.564 -1.163", "H 1.325 -1.458 1.865", "H -0.905 -2.591 1.881", "H 0.518 -2.656 -0.175", "H -2.202 -0.053 -0.624", "H -1.400 1.145 1.406", "H -0.028 2.865 -1.689", "H 1.074 0.728 -2.376", "H 1.867 1.945 -0.344"], "the reactants' complex": ["Ge 1.120 -1.548 -2.196", "Ge -1.076 -0.807 -1.440", "Ge -1.462 1.513 -2.075", "O -0.160 -0.093 3.713", "O -0.319 -1.375 3.070", "O -1.012 1.531 1.672", "O 1.906 -1.346 1.562", "O 1.502 1.151 0.528", "H 2.146 -0.403 -2.074", "H 1.068 -1.988 -3.674", "H 1.632 -2.739 -1.355", "H -1.184 -0.961 0.091", "H -2.169 -1.703 -2.068", "H -0.235 2.379 -1.721", "H -1.699 1.621 -3.596", "H -2.693 2.104 -1.353", "H 1.413 1.150 -0.438", "H -0.520 0.533 3.035", "H -1.350 2.421 1.863", "H -1.695 1.109 1.125", "H 0.507 -1.438 2.511", "H 1.881 -2.003 0.849", "H 0.601 1.360 0.862", "H 1.797 -0.469 1.111"], "saddle 1": ["Ge -1.618 0.984 -1.974", "Ge -1.961 1.462 0.385", "Ge -0.993 0.385 2.465", "O 0.705 -1.823 0.389", "O -0.268 -0.488 0.596", "O 0.607 -2.162 -2.198", "O 3.064 -0.820 0.844", "O 1.699 1.352 -0.009", "H -1.994 -0.483 -2.280", "H -2.491 1.886 -2.881", "H -0.145 1.192 -2.380", "H -1.640 2.960 0.638", "H -3.475 1.286 0.687", "H 0.465 0.636 2.904", "H -1.510 -1.001 2.903", "H -1.811 1.379 3.393", "H 0.664 -1.957 -0.615", "H 1.639 -1.474 0.601", "H -0.230 -1.813 -2.547", "H 0.609 -3.101 -2.443", "H 2.786 0.086 0.554", "H 3.265 -0.738 1.790", "H 1.703 1.506 -0.965", "H 0.928 0.745 0.145"], "the products' complex": ["Ge -0.593 -2.807 -0.187", "Ge 0.149 -0.891 -1.501", "Ge 2.963 -0.038 -0.128", "O -2.405 2.550 -0.570", "O 1.164 0.172 -0.389", "O -2.726 0.303 1.089", "O 0.395 2.788 -0.584", "O -0.147 0.236 2.018", "H -0.513 -4.095 -1.031", "H 0.324 -2.954 1.042", "H -2.045 -2.618 0.289", "H 1.081 -1.265 -2.673", "H -0.973 0.050 -1.971", "H 3.323 1.071 0.868", "H 3.640 0.137 -1.496", "H 3.178 -1.448 0.445", "H -2.555 1.754 -0.013", "H 0.704 1.852 -0.502", "H -2.840 -0.511 0.574", "H -1.808 0.234 1.455", "H -1.428 2.656 -0.578", "H 0.693 3.218 0.232", "H 0.364 0.220 1.172", "H 0.054 -0.613 2.441"], "saddle 2": ["Ge -2.282 -2.952 0.132", "Ge -1.028 -0.906 -0.445", "Ge -2.044 0.545 1.489", "O -0.384 1.276 -0.012", "O 0.547 2.670 -0.672", "O 1.706 0.794 1.537", "O 1.885 1.038 -2.347", "O 3.426 -0.067 -0.383", "H -1.992 -4.062 -0.905", "H -3.798 -2.669 0.148", "H -1.861 -3.454 1.529", "H 0.464 -1.277 -0.457", "H -1.483 -0.420 -1.834", "H -1.184 1.187 2.587", "H -3.045 1.534 0.873", "H -2.833 -0.618 2.152", "H 0.399 1.074 0.603", "H -0.226 3.081 -1.096", "H 2.392 0.449 0.907", "H 1.518 0.058 2.139", "H 1.249 0.359 -2.621", "H 1.356 1.666 -1.781", "H 4.287 0.376 -0.388", "H 2.930 0.318 -1.152"]}, "notes_on_the_results": {"doubts": ["By PBE0-D3(BJ), r²SCAN-D4 and CCSD(T), saddle 2 is lower than saddle 1, so their own lowest path would cross that one."]}, "run_times": ["search by a learned potential (OrbMol-v2) plus a model of solvation, 3 runs (24 atoms): 231 to 501 s each on 32 vCPUs (AMD EPYC, Intel Xeon).", "convergence of saddles, with the descents to their ends, by B3LYP-D4 in C-PCM water, in PySCF, 2 runs (24 atoms): 819 to 1,201 s each on 8 vCPUs (AMD EPYC, Intel Xeon).", "relaxation of the lowest candidates by B3LYP-D4 in C-PCM water, in PySCF, 2 runs (24 atoms): 456 to 540 s each on 8 vCPUs (Intel Xeon).", "vibrations by B3LYP-D4 in C-PCM water, in PySCF, 5 runs (12 to 24 atoms): 108 to 853 s each on 16 vCPUs (AMD EPYC, Intel Xeon).", "def2-TZVPD single points in PySCF, in four functionals in SMD water, and in ωB97M-V also in C-PCM and a vacuum, 9 runs (3 to 24 atoms): 18 to 1,220 s each on 4 vCPUs (AMD EPYC, Intel Xeon).", "search by a learned potential (OrbMol-v2) plus a model of solvation, 4 runs (11 to 13 atoms): 83 to 167 s each on 16 vCPUs (AMD EPYC).", "relaxation of the lowest candidates by B3LYP-D4 in C-PCM water, in PySCF, 5 runs (3 to 13 atoms): 17 to 158 s each on 4 vCPUs (AMD EPYC, Intel Xeon).", "vibrations by B3LYP-D4 in C-PCM water, in PySCF, 4 runs (3 to 13 atoms): 7 to 227 s each on 4 vCPUs (AMD EPYC, Intel Xeon).", "search by a learned potential (OrbMol-v2) plus a model of solvation, 2 runs (3 to 4 atoms): 10 to 60 s each on 4 vCPUs (AMD EPYC)."]}